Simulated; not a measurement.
{"material": "amorphous Ta₀.₆Ti₀.₄O₂.₃ on InGaAs₂", "family": "amorphous insulators on silicon, germanium and other cubic channels", "design": {"channel": "InGaAs2", "host": "Ta", "guest": "Ti", "share": 0.4, "nitrogen": 0}, "what": "one periodic stack of amorphous Ta₀.₆Ti₀.₄O₂.₃ and InGaAs₂(001), with two interfaces", "formula": "Ga24In24Ta24Ti16As40O104", "method": "A stack is periodic, with two abrupt interfaces on InGaAs₂(001), and has no native oxide, interlayer, hydrogen or fixed charge. Both of the channel's faces end in Ga and In. The insulator has just enough extra anions to take the electrons of the faces' cut bonds. The channel is an unstrained, ordered cell of eight atoms, and not a random alloy. The insulator was melted and quenched between the faces by the learned potential PET-MAD, with every mass set to 25 u, under restraints that keep the channel whole, its back bonds free of anions, the anions apart and the film unpolarised. Then r²SCAN relaxed it for up to about eight steps at one k-point, with the channel's inner planes held, and lined up the two sides by the potentials at their atoms. The insulator's edges are medians over 6 cells of the glass alone, which PET-MAD quenched and r²SCAN relaxed. They are from PBE0 with 1/ε∞ of exact exchange, in one snapshot of PET-MAD's zero-point and 300 K vibrations. The channel's edges are HSE06's at r²SCAN's lattice, with the valence edge raised as spin–orbit coupling raises r²SCAN's. The code is our DFT code, but for the channel's lattice and spin–orbit shift and the glass's ε∞, which are VASP's.", "check_against_measurements": {"summary": "This method failed its check, against internal photoemission from one group on 12 channels and photoemission from seven groups on silicon. Between channels, a change in the insulator's conduction edge over the channel's valence edge was 0.68 eV off (root mean square), where 0.5 was allowed and predicting no change gives 0.70. A change of insulator was 0.69 eV off for electrons, against 0.64, and 0.87 for holes, against 0.92. Without silica, both were about twice as far off as predicting no change. Against internal photoemission, the conduction edges of insulators other than silica lay 0.5 eV too low on silicon, on average, and 0.5 eV too high on germanium. Barriers for holes were 0.7 eV too high on average, and Al₂O₃'s and HfO₂'s on silicon 0.9 to 2.3 eV too high. Nine of the alloy channels weren't compared, SiGe among them. The channel's gap, which the barrier for electrons subtracts, is unchecked, as are the density, the permittivity and the bonds.", "properties": {}}, "caveats": ["The potential feels no long-range field, and it sets where the ions near the interface end up, and so the interface's dipole. Melting eight pairs again in r²SCAN moved their mean barriers by up to 0.7 eV, and the standard errors leave that out.", "A stack has a gap if r²SCAN gives it over 0.3 eV at its one k-point. The others are averaged in, and the mean is unsound if they are the majority.", "By our own rule, a cell is partly crystallised if its cations' strongest Bragg peak is over half a perfect crystal's. Glassy ones have 0.15 to 0.4 of it, and some lie between.", "The hybrid's gaps of these glasses can miss those of real films by about 2 eV either way. Silica's is 9.9 eV against a measured 8.9 (Afanas'ev and Stesmans, 2000)."], "this_stack": {"electron_barrier_ev": 1.747, "hole_barrier_ev": 3.035, "r2scan_gap_at_one_k_point_ev": 1.531}, "mean_of_all_stacks": {"electron_barrier_ev": 1.822, "hole_barrier_ev": 2.96, "percent_with_a_gap": 100.0}, "partly_crystallised": false, "strongest_bragg_peak_of_the_cations": 0.229, "mean_atom_of_the_channel_faces": {"bonds_to_insulator_anions": 2.375, "bonds_to_insulator_cations": 0.188, "bonds_along_the_face": 0.0, "share_with_under_four_bonds": 0.0}, "largest_force_left_ev_angstrom": 0.245, "quench_ps": 14.7, "structure_from_learned_potential": {"lattice_angstrom": [[11.782, 0.0, 0.0], [0.0, 11.782, 0.0], [0.0, 0.0, 31.632]], "sites_fractional": [["Ga", 0.9845, 0.9913, 0.4551], ["In", 0.2838, 0.2731, 0.4796], ["Ga", 0.9691, 0.4776, 0.4564], ["In", 0.2896, 0.7965, 0.4681], ["Ga", 0.5181, 0.0215, 0.4585], ["In", 0.7239, 0.2443, 0.4671], ["Ga", 0.5078, 0.4779, 0.4651], ["In", 0.7634, 0.7682, 0.4741], ["As", 0.1186, 0.3621, 0.422], ["As", 0.3818, 0.1395, 0.4195], ["As", 0.1256, 0.876, 0.4189], ["As", 0.3887, 0.6259, 0.4257], ["As", 0.617, 0.3729, 0.4131], ["As", 0.8774, 0.1365, 0.4181], ["As", 0.6169, 0.8672, 0.421], ["As", 0.8834, 0.6375, 0.4183], ["Ga", 0.0028, 0.2501, 0.3722], ["In", 0.2538, 0.0074, 0.3726], ["Ga", 0.0032, 0.7495, 0.3719], ["In", 0.2472, 0.4999, 0.3759], ["Ga", 0.4983, 0.2516, 0.3705], ["In", 0.7487, 0.9989, 0.3736], ["Ga", 0.5009, 0.7459, 0.3739], ["In", 0.7553, 0.5067, 0.3723], ["As", 0.1151, 0.125, 0.3259], ["As", 0.385, 0.375, 0.3259], ["As", 0.1151, 0.625, 0.3259], ["As", 0.385, 0.875, 0.3259], ["As", 0.6151, 0.125, 0.3259], ["As", 0.885, 0.375, 0.3259], ["As", 0.6151, 0.625, 0.3259], ["As", 0.885, 0.875, 0.3259], ["Ga", 0.0, 0.0, 0.2793], ["In", 0.25, 0.25, 0.2793], ["Ga", 0.0, 0.5, 0.2793], ["In", 0.25, 0.75, 0.2793], ["Ga", 0.5, 0.0, 0.2793], ["In", 0.75, 0.25, 0.2793], ["Ga", 0.5, 0.5, 0.2793], ["In", 0.75, 0.75, 0.2793], ["As", 0.1151, 0.375, 0.2328], ["As", 0.385, 0.125, 0.2328], ["As", 0.1151, 0.875, 0.2328], ["As", 0.385, 0.625, 0.2328], ["As", 0.6151, 0.375, 0.2328], ["As", 0.885, 0.125, 0.2328], ["As", 0.6151, 0.875, 0.2328], ["As", 0.885, 0.625, 0.2328], ["Ga", 0.0, 0.25, 0.1862], ["In", 0.25, 0.0, 0.1862], ["Ga", 0.0, 0.75, 0.1862], ["In", 0.25, 0.5, 0.1862], ["Ga", 0.5, 0.25, 0.1862], ["In", 0.75, 0.0, 0.1862], ["Ga", 0.5, 0.75, 0.1862], ["In", 0.75, 0.5, 0.1862], ["As", 0.1151, 0.125, 0.1397], ["As", 0.385, 0.375, 0.1397], ["As", 0.1151, 0.625, 0.1397], ["As", 0.385, 0.875, 0.1397], ["As", 0.6151, 0.125, 0.1397], ["As", 0.885, 0.375, 0.1397], ["As", 0.6151, 0.625, 0.1397], ["As", 0.885, 0.875, 0.1397], ["Ga", 0.0002, 0.0005, 0.0916], ["In", 0.2463, 0.2552, 0.0915], ["Ga", 0.0004, 0.4945, 0.0929], ["In", 0.2464, 0.7523, 0.0922], ["Ga", 0.4948, 0.0025, 0.0941], ["In", 0.7527, 0.251, 0.0909], ["Ga", 0.4922, 0.5008, 0.0943], ["In", 0.744, 0.758, 0.0947], ["As", 0.109, 0.372, 0.0425], ["As", 0.3827, 0.1248, 0.0455], ["As", 0.1094, 0.8704, 0.0438], ["As", 0.3717, 0.6155, 0.0457], ["As", 0.6061, 0.3787, 0.0491], ["As", 0.8973, 0.133, 0.0434], ["As", 0.6034, 0.8754, 0.048], ["As", 0.8864, 0.6324, 0.0533], ["Ga", 0.0254, 0.2371, 0.9883], ["In", 0.2291, 0.0156, 0.0018], ["Ga", 0.9865, 0.7393, 0.9994], ["In", 0.2246, 0.5115, 0.9947], ["Ga", 0.5203, 0.236, 0.0028], ["In", 0.7524, 0.9989, 0.0099], ["Ga", 0.4999, 0.7325, 0.0053], ["In", 0.7354, 0.5254, 0.0122], ["O", 0.4224, 0.7893, 0.9599], ["O", 0.6469, 0.3463, 0.8177], ["Ta", 0.3417, 0.5716, 0.8753], ["O", 0.2388, 0.8993, 0.6958], ["O", 0.1775, 0.5287, 0.578], ["O", 0.8307, 0.9563, 0.7659], ["Ta", 0.0855, 0.2352, 0.6591], ["O", 0.0044, 0.9738, 0.9222], ["O", 0.8802, 0.8018, 0.6432], ["Ta", 0.7294, 0.2142, 0.8395], ["O", 0.814, 0.3057, 0.8876], ["O", 0.0553, 0.6832, 0.6911], ["Ti", 0.56, 0.5744, 0.595], ["O", 0.7465, 0.9945, 0.9385], ["O", 0.3647, 0.397, 0.872], ["O", 0.7958, 0.302, 0.6351], ["O", 0.2363, 0.7499, 0.5282], ["Ti", 0.3334, 0.3123, 0.7271], ["O", 0.8228, 0.8354, 0.8775], ["O", 0.1887, 0.3084, 0.5348], ["O", 0.4898, 0.4291, 0.5771], ["Ti", 0.5223, 0.5058, 0.7038], ["O", 0.9752, 0.8917, 0.8225], ["O", 0.378, 0.4496, 0.7071], ["O", 0.4837, 0.9157, 0.8674], ["Ta", 0.3624, 0.0257, 0.5453], ["O", 0.6723, 0.3249, 0.5264], ["Ta", 0.9297, 0.3081, 0.7541], ["O", 0.2204, 0.5724, 0.9127], ["Ti", 0.876, 0.952, 0.5396], ["O", 0.2696, 0.3697, 0.9574], ["O", 0.2494, 0.5502, 0.8248], ["O", 0.4908, 0.5995, 0.8306], ["O", 0.7901, 0.583, 0.9441], ["O", 0.569, 0.6494, 0.7247], ["Ti", 0.901, 0.6834, 0.6766], ["Ti", 0.0603, 0.6222, 0.9168], ["O", 0.6151, 0.5393, 0.5006], ["Ta", 0.1169, 0.8326, 0.8297], ["Ti", 0.656, 0.2608, 0.6527], ["O", 0.2604, 0.1694, 0.8982], ["O", 0.0332, 0.3671, 0.6194], ["Ti", 0.6791, 0.7276, 0.7496], ["O", 0.7197, 0.873, 0.5299], ["O", 0.1799, 0.9515, 0.8632], ["O", 0.591, 0.9327, 0.6412], ["O", 0.8091, 0.7018, 0.7214], ["O", 0.6562, 0.8741, 0.7274], ["Ta", 0.5981, 0.9866, 0.6948], ["Ti", 0.6179, 0.2912, 0.7544], ["Ti", 0.8824, 0.4237, 0.6205], ["O", 0.1412, 0.1773, 0.606], ["O", 0.6715, 0.1656, 0.7853], ["O", 0.2234, 0.2469, 0.6889], ["O", 0.673, 0.8265, 0.8121], ["O", 0.4174, 0.6307, 0.5694], ["O", 0.7151, 0.6142, 0.7908], ["Ti", 0.6141, 0.0893, 0.9326], ["Ta", 0.8315, 0.4248, 0.9343], ["O", 0.3725, 0.7372, 0.8741], ["O", 0.2931, 0.7223, 0.7297], ["O", 0.775, 0.9738, 0.595], ["O", 0.4496, 0.9696, 0.7162], ["O", 0.5654, 0.4476, 0.7603], ["O", 0.9859, 0.2731, 0.5388], ["Ti", 0.3964, 0.8896, 0.9205], ["Ta", 0.9193, 0.96, 0.6294], ["O", 0.7788, 0.3353, 0.7431], ["O", 0.3007, 0.9806, 0.5975], ["O", 0.8259, 0.9964, 0.6791], ["O", 0.4747, 0.2399, 0.9455], ["Ti", 0.9223, 0.017, 0.7252], ["O", 0.9558, 0.0711, 0.5838], ["O", 0.9991, 0.0502, 0.5094], ["O", 0.6092, 0.7198, 0.8915], ["O", 0.5778, 0.2322, 0.6047], ["O", 0.6124, 0.1152, 0.487], ["O", 0.7009, 0.5055, 0.5847], ["O", 0.8612, 0.8574, 0.99], ["Ti", 0.2235, 0.8978, 0.6383], ["Ti", 0.1491, 0.0524, 0.9066], ["O", 0.9819, 0.2991, 0.9354], ["O", 0.9577, 0.1511, 0.7519], ["O", 0.5061, 0.9498, 0.5614], ["Ta", 0.3588, 0.857, 0.7481], ["O", 0.0313, 0.424, 0.7764], ["O", 0.6033, 0.3705, 0.6878], ["O", 0.0409, 0.1403, 0.8735], ["O", 0.2173, 0.0851, 0.5251], ["O", 0.9477, 0.8583, 0.569], ["O", 0.0087, 0.0983, 0.6692], ["O", 0.3875, 0.946, 0.4912], ["O", 0.1244, 0.1269, 0.9673], ["O", 0.464, 0.8032, 0.7863], ["Ta", 0.9846, 0.2817, 0.8739], ["O", 0.0923, 0.6197, 0.9762], ["O", 0.6148, 0.729, 0.5905], ["O", 0.8125, 0.6416, 0.5162], ["O", 0.0971, 0.7205, 0.8693], ["O", 0.4668, 0.2465, 0.7417], ["Ti", 0.1656, 0.429, 0.8063], ["O", 0.6266, 0.1679, 0.8817], ["Ta", 0.8095, 0.9151, 0.8233], ["O", 0.2622, 0.9576, 0.9387], ["O", 0.4198, 0.1721, 0.5448], ["O", 0.6646, 0.4179, 0.9405], ["Ta", 0.3448, 0.2939, 0.9163], ["O", 0.9681, 0.7449, 0.9381], ["O", 0.0959, 0.7261, 0.7808], ["O", 0.8366, 0.4155, 0.4807], ["Ta", 0.5257, 0.7791, 0.8454], ["O", 0.4378, 0.3603, 0.4968], ["Ta", 0.8798, 0.8867, 0.9296], ["O", 0.0268, 0.9033, 0.7252], ["O", 0.0602, 0.5007, 0.504], ["Ta", 0.1306, 0.7804, 0.7274], ["O", 0.9912, 0.3227, 0.6985], ["O", 0.8711, 0.5462, 0.6531], ["Ta", 0.073, 0.4166, 0.5524], ["Ta", 0.5291, 0.2995, 0.551], ["O", 0.6886, 0.5175, 0.8695], ["O", 0.2531, 0.7498, 0.6228], ["Ta", 0.6202, 0.5131, 0.8161], ["O", 0.4657, 0.5477, 0.9166], ["Ta", 0.7574, 0.5001, 0.5261], ["O", 0.6061, 0.6353, 0.982], ["O", 0.9069, 0.4636, 0.5645], ["O", 0.2352, 0.8916, 0.7826], ["O", 0.4955, 0.999, 0.9407], ["O", 0.642, 0.1443, 0.6928], ["O", 0.1113, 0.3616, 0.8541], ["Ta", 0.6233, 0.575, 0.9236], ["O", 0.5315, 0.5614, 0.6488], ["O", 0.8846, 0.8939, 0.481], ["Ta", 0.6376, 0.8816, 0.5818], ["O", 0.967, 0.5045, 0.9044], ["O", 0.0785, 0.913, 0.6313], ["O", 0.6434, 0.1463, 0.9859], ["O", 0.8541, 0.3926, 0.99], ["O", 0.8933, 0.2691, 0.8193], ["Ta", 0.2678, 0.661, 0.5744], ["O", 0.7923, 0.0577, 0.8453], ["O", 0.2554, 0.3371, 0.7751], ["Ta", 0.0768, 0.1484, 0.5509]]}, "structure_after_r2scan": {"lattice_angstrom": [[11.782, 0.0, 0.0], [0.0, 11.782, 0.0], [0.0, 0.0, 31.632]], "sites_fractional": [["Ga", 0.9908, 0.9799, 0.4551], ["In", 0.2874, 0.2741, 0.4759], ["Ga", 0.9802, 0.4766, 0.4539], ["In", 0.2943, 0.7891, 0.4683], ["Ga", 0.5169, 0.0241, 0.462], ["In", 0.7381, 0.2379, 0.465], ["Ga", 0.5156, 0.4715, 0.4685], ["In", 0.7688, 0.7616, 0.4723], ["As", 0.1249, 0.3594, 0.4194], ["As", 0.3842, 0.1366, 0.4194], ["As", 0.132, 0.8691, 0.4185], ["As", 0.397, 0.6218, 0.427], ["As", 0.6222, 0.3697, 0.4139], ["As", 0.8847, 0.1271, 0.4179], ["As", 0.6178, 0.8701, 0.4235], ["As", 0.8885, 0.6354, 0.4171], ["Ga", 0.0029, 0.2493, 0.3713], ["In", 0.2543, 0.0063, 0.3725], ["Ga", 0.0051, 0.7507, 0.3712], ["In", 0.2519, 0.5029, 0.3756], ["Ga", 0.4997, 0.2523, 0.3709], ["In", 0.7471, 0.9968, 0.3734], ["Ga", 0.5024, 0.7483, 0.3745], ["In", 0.7555, 0.506, 0.3722], ["As", 0.1151, 0.125, 0.3259], ["As", 0.385, 0.375, 0.3259], ["As", 0.1151, 0.625, 0.3259], ["As", 0.385, 0.875, 0.3259], ["As", 0.6151, 0.125, 0.3259], ["As", 0.885, 0.375, 0.3259], ["As", 0.6151, 0.625, 0.3259], ["As", 0.885, 0.875, 0.3259], ["Ga", 0.0, 0.0, 0.2793], ["In", 0.25, 0.25, 0.2793], ["Ga", 0.0, 0.5, 0.2793], ["In", 0.25, 0.75, 0.2793], ["Ga", 0.5, 0.0, 0.2793], ["In", 0.75, 0.25, 0.2793], ["Ga", 0.5, 0.5, 0.2793], ["In", 0.75, 0.75, 0.2793], ["As", 0.1151, 0.375, 0.2328], ["As", 0.385, 0.125, 0.2328], ["As", 0.1151, 0.875, 0.2328], ["As", 0.385, 0.625, 0.2328], ["As", 0.6151, 0.375, 0.2328], ["As", 0.885, 0.125, 0.2328], ["As", 0.6151, 0.875, 0.2328], ["As", 0.885, 0.625, 0.2328], ["Ga", 0.0, 0.25, 0.1862], ["In", 0.25, 0.0, 0.1862], ["Ga", 0.0, 0.75, 0.1862], ["In", 0.25, 0.5, 0.1862], ["Ga", 0.5, 0.25, 0.1862], ["In", 0.75, 0.0, 0.1862], ["Ga", 0.5, 0.75, 0.1862], ["In", 0.75, 0.5, 0.1862], ["As", 0.1151, 0.125, 0.1397], ["As", 0.385, 0.375, 0.1397], ["As", 0.1151, 0.625, 0.1397], ["As", 0.385, 0.875, 0.1397], ["As", 0.6151, 0.125, 0.1397], ["As", 0.885, 0.375, 0.1397], ["As", 0.6151, 0.625, 0.1397], ["As", 0.885, 0.875, 0.1397], ["Ga", 0.9985, 0.0032, 0.0914], ["In", 0.2481, 0.2538, 0.0914], ["Ga", 0.9988, 0.4964, 0.0929], ["In", 0.248, 0.7521, 0.0921], ["Ga", 0.4953, 0.0023, 0.0939], ["In", 0.7542, 0.2499, 0.0912], ["Ga", 0.4937, 0.5003, 0.094], ["In", 0.7445, 0.7577, 0.0945], ["As", 0.1106, 0.3754, 0.0437], ["As", 0.3856, 0.1255, 0.0453], ["As", 0.1099, 0.8732, 0.0449], ["As", 0.3761, 0.6173, 0.0453], ["As", 0.6071, 0.3762, 0.0489], ["As", 0.9001, 0.1388, 0.0422], ["As", 0.6057, 0.8772, 0.0475], ["As", 0.8844, 0.6313, 0.0524], ["Ga", 0.0328, 0.2476, 0.9865], ["In", 0.2287, 0.0195, 0.0026], ["Ga", 0.9885, 0.7429, 0.0008], ["In", 0.2251, 0.5172, 0.9958], ["Ga", 0.5215, 0.2365, 0.0016], ["In", 0.7563, 0.0001, 0.01], ["Ga", 0.5046, 0.7348, 0.0044], ["In", 0.7334, 0.5221, 0.0111], ["O", 0.4283, 0.7977, 0.9598], ["O", 0.6368, 0.349, 0.8166], ["Ta", 0.3461, 0.5835, 0.8744], ["O", 0.2561, 0.8911, 0.695], ["O", 0.182, 0.511, 0.577], ["O", 0.8389, 0.9678, 0.7661], ["Ta", 0.0823, 0.2332, 0.657], ["O", 0.0125, 0.9809, 0.925], ["O", 0.8931, 0.79, 0.6454], ["Ta", 0.7293, 0.2236, 0.8399], ["O", 0.8176, 0.3182, 0.8859], ["O", 0.0738, 0.6801, 0.6929], ["Ti", 0.5677, 0.5457, 0.5853], ["O", 0.7485, 0.9894, 0.9381], ["O", 0.3595, 0.4099, 0.8738], ["O", 0.7985, 0.2896, 0.6345], ["O", 0.2428, 0.7353, 0.5278], ["Ti", 0.333, 0.3132, 0.7252], ["O", 0.8467, 0.8427, 0.8758], ["O", 0.1932, 0.2853, 0.5324], ["O", 0.5142, 0.3963, 0.5717], ["Ti", 0.5282, 0.4891, 0.6955], ["O", 0.9939, 0.9115, 0.8212], ["O", 0.3816, 0.4443, 0.7019], ["O", 0.4921, 0.9326, 0.87], ["Ta", 0.3664, 0.0081, 0.5472], ["O", 0.6932, 0.3133, 0.5236], ["Ta", 0.9328, 0.3091, 0.753], ["O", 0.2295, 0.5907, 0.915], ["Ti", 0.8854, 0.9368, 0.5403], ["O", 0.2418, 0.3782, 0.9547], ["O", 0.2398, 0.5591, 0.8267], ["O", 0.4771, 0.5852, 0.8287], ["O", 0.7953, 0.5949, 0.9387], ["O", 0.5749, 0.6372, 0.7108], ["Ti", 0.9238, 0.6662, 0.6744], ["Ti", 0.0714, 0.6339, 0.9174], ["O", 0.615, 0.529, 0.5087], ["Ta", 0.1308, 0.845, 0.8301], ["Ti", 0.6588, 0.241, 0.6478], ["O", 0.2629, 0.175, 0.8977], ["O", 0.0274, 0.3534, 0.6156], ["Ti", 0.6907, 0.6982, 0.7379], ["O", 0.7282, 0.8641, 0.5283], ["O", 0.1977, 0.9617, 0.8637], ["O", 0.6136, 0.8927, 0.6419], ["O", 0.8285, 0.657, 0.7185], ["O", 0.6847, 0.8489, 0.7294], ["Ta", 0.6339, 0.9612, 0.6923], ["Ti", 0.6186, 0.2928, 0.7542], ["Ti", 0.8704, 0.4169, 0.6136], ["O", 0.142, 0.1658, 0.6062], ["O", 0.6733, 0.1693, 0.786], ["O", 0.2197, 0.2497, 0.6874], ["O", 0.678, 0.866, 0.8212], ["O", 0.4195, 0.6013, 0.5659], ["O", 0.692, 0.6395, 0.792], ["Ti", 0.6206, 0.0832, 0.9311], ["Ta", 0.8422, 0.4374, 0.932], ["O", 0.3823, 0.7489, 0.8727], ["O", 0.3053, 0.7178, 0.7325], ["O", 0.7839, 0.9522, 0.5952], ["O", 0.4836, 0.9483, 0.7148], ["O", 0.5773, 0.4527, 0.7552], ["O", 0.9909, 0.2584, 0.537], ["Ti", 0.3972, 0.8976, 0.9209], ["Ta", 0.9267, 0.9487, 0.6298], ["O", 0.7807, 0.334, 0.7429], ["O", 0.317, 0.9679, 0.6025], ["O", 0.8274, 0.9797, 0.6804], ["O", 0.4601, 0.2669, 0.9492], ["Ti", 0.9339, 0.0178, 0.7248], ["O", 0.959, 0.0574, 0.5835], ["O", 0.001, 0.0399, 0.5091], ["O", 0.6156, 0.7262, 0.8899], ["O", 0.5956, 0.2006, 0.5974], ["O", 0.599, 0.1325, 0.4924], ["O", 0.7245, 0.4835, 0.5847], ["O", 0.866, 0.8615, 0.9907], ["Ti", 0.2332, 0.8813, 0.6379], ["Ti", 0.1553, 0.0596, 0.9069], ["O", 0.9851, 0.3032, 0.933], ["O", 0.969, 0.153, 0.7513], ["O", 0.5133, 0.93, 0.5625], ["Ta", 0.3763, 0.8532, 0.7472], ["O", 0.0307, 0.4269, 0.7756], ["O", 0.604, 0.3489, 0.685], ["O", 0.0437, 0.1409, 0.8725], ["O", 0.2169, 0.0521, 0.5302], ["O", 0.9597, 0.8446, 0.5698], ["O", 0.0012, 0.0949, 0.668], ["O", 0.3932, 0.9356, 0.492], ["O", 0.1318, 0.1365, 0.9675], ["O", 0.4777, 0.7993, 0.7873], ["Ta", 0.9879, 0.2822, 0.8718], ["O", 0.0968, 0.6275, 0.9779], ["O", 0.6223, 0.7044, 0.5832], ["O", 0.8174, 0.6319, 0.5138], ["O", 0.1031, 0.7382, 0.871], ["O", 0.4666, 0.2488, 0.7418], ["Ti", 0.166, 0.4364, 0.8055], ["O", 0.63, 0.1743, 0.8827], ["Ta", 0.8236, 0.9326, 0.8246], ["O", 0.261, 0.9607, 0.9406], ["O", 0.4185, 0.1542, 0.5443], ["O", 0.6739, 0.4281, 0.9409], ["Ta", 0.3335, 0.3069, 0.9172], ["O", 0.9749, 0.7507, 0.9397], ["O", 0.1075, 0.7337, 0.7826], ["O", 0.8455, 0.4126, 0.4761], ["Ta", 0.5388, 0.8018, 0.8457], ["O", 0.445, 0.3463, 0.4951], ["Ta", 0.8897, 0.8905, 0.93], ["O", 0.0411, 0.9066, 0.7258], ["O", 0.0735, 0.485, 0.5017], ["Ta", 0.1451, 0.7813, 0.7289], ["O", 0.9909, 0.3214, 0.6972], ["O", 0.8945, 0.5355, 0.6467], ["Ta", 0.0801, 0.3999, 0.5501], ["Ta", 0.5474, 0.2649, 0.5434], ["O", 0.6831, 0.5209, 0.8661], ["O", 0.2597, 0.7329, 0.6213], ["Ta", 0.6105, 0.5167, 0.8138], ["O", 0.4688, 0.5603, 0.9163], ["Ta", 0.7712, 0.4879, 0.5237], ["O", 0.6113, 0.6382, 0.981], ["O", 0.9175, 0.4521, 0.5584], ["O", 0.2535, 0.8973, 0.7812], ["O", 0.4905, 0.0119, 0.9425], ["O", 0.6506, 0.1227, 0.6858], ["O", 0.1159, 0.3606, 0.8524], ["Ta", 0.6286, 0.5823, 0.9217], ["O", 0.5382, 0.5335, 0.6395], ["O", 0.8964, 0.8788, 0.4814], ["Ta", 0.6451, 0.8582, 0.58], ["O", 0.9798, 0.5153, 0.9047], ["O", 0.0871, 0.9079, 0.6332], ["O", 0.6443, 0.1504, 0.9823], ["O", 0.8661, 0.4081, 0.9878], ["O", 0.8934, 0.2732, 0.8181], ["Ta", 0.2728, 0.6425, 0.573], ["O", 0.8051, 0.0737, 0.8475], ["O", 0.2602, 0.3508, 0.7732], ["Ta", 0.0818, 0.1337, 0.5507]]}, "definitions": "The barrier for holes is the channel's valence edge less the insulator's, and that for electrons is the insulator's conduction edge less the channel's. By our own rule, the glass's valence edge passes over one filled level for every 20 anions, which in oxides usually puts it 0.2 to 0.7 eV under the highest, and with nitrogen can put it further. Its conduction edge passes over up to as many empty levels that are spread over fewer than ten atoms.", "run_times": ["r²SCAN and HSE06 on the channel's crystal in our DFT code (8 atoms): 279 s on 16 vCPUs (AMD EPYC).", "melt, quench and vibrations of the glass with PET-MAD, 6 runs (99 atoms): 1,526 to 2,087 s each on 4 vCPUs (AMD EPYC).", "r²SCAN relaxation of the glass in our DFT code, 6 runs (99 atoms): 142 to 1,364 s each on 16 vCPUs (AMD EPYC, Intel Xeon).", "levels of the glass in our DFT code, once with HSE06 and twice with dielectric-dependent PBE0, 6 runs (99 atoms): 264 to 452 s each on 16 vCPUs (AMD EPYC, Intel Xeon).", "melt and quench of the insulator on the channel with PET-MAD, 10 runs (232 atoms): 545 to 1,376 s each on 16 vCPUs (AMD EPYC, Intel Xeon).", "r²SCAN relaxation of the stack in our DFT code, 10 runs (232 atoms): 295 to 600 s each on 16 vCPUs (AMD EPYC, Intel Xeon)."]}